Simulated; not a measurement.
{"formula": "LiAg2ScF6", "space_group": "P2_1/c", "property": "band gap", "method": {"name": "HSE06, without phonons or spin–orbit coupling, but for the values that name the coupling", "program": "dft"}, "notes": ["HSE06's band edges were sought on its k-mesh, at points where the ground state's bands lie at or near their edges, and where its own levels pointed to a narrower gap. So a place that symmetry doesn't fix is usually taken from those bands, and is only rough.", "The change that spin–orbit coupling makes to the gap is from HSE06 made self-consistent with it.", "Coordinates of k are in the reciprocal axes of the conventional cell."], "values": {"band_gap_eV": 4.46, "gap_type": "indirect", "valence_top_at": "near k = (0.5, 0.17, 0)", "conduction_bottom_at": "Γ", "least_direct_gap_eV": 4.5, "least_direct_gap_at": "Γ", "band_gap_with_spin_orbit_eV": 4.35, "gap_type_with_spin_orbit": "direct", "valence_top_with_spin_orbit_at": "Γ", "least_direct_gap_with_spin_orbit_eV": 4.35}, "structure": {"cell": {"a": 5.58, "b": 5.622, "c": 9.65, "beta": 125.07}, "sites": [["Li", "2a", 0, 0, 0], ["Ag", "4e", 0.2414, 0.0317, 0.7499], ["Sc", "2d", 0.5, 0, 0.5], ["F", "4e", 0.1757, 0.214, 0.4607], ["F", "4e", 0.2461, 0.7153, 0.4585], ["F", "4e", 0.3287, 0.0164, 0.2505]], "relaxed_in": "r²SCAN", "starting_structure": "a calculated one from the Alexandria database"}, "ground_state": {"method": "r²SCAN", "program": "dft", "energy_above_hull_meV_per_atom": 5, "band_gap_eV": 2.94, "magnetic_order": "none"}, "notes_on_the_results": {"on_the_method": {"known_error": "In our tests on ten ionic halides to which it gave 4 to 6 eV, HSE06 was 1.1 to 2.6 eV narrower than the measured band gap."}}, "run_times": {"this_property": ["HSE06 single point with band energies, 2 runs (20 atoms): 24 s (24 k-points, bands at 5 k-points) and 35 s (32 k-points, bands at 1 k-point) on 16 vCPUs (Intel Xeon).", "r²SCAN+SOC single point with band energies (20 atoms, 24 k-points, with a search for the band edges over many further k-points): 12 s on 16 vCPUs (Intel Xeon).", "HSE06+SOC single point with band energies (20 atoms, 24 k-points, bands at 1 k-point): 92 s on 32 vCPUs (Intel Xeon).", "Together these used 68 vCPU-minutes."]}}